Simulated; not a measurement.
{"formula": "Ba2Rh2Sn2N", "space_group": "C2/m", "property": "electric field gradients and quadrupole couplings", "method": {"name": "r²SCAN", "program": "dft", "known_error": "In our tests on 74 crystals, 83 quadrupole couplings of various elements lay typically 10% from the measured ones, and within 25% four times in five, though small ones can be far off."}, "notes": ["The gradients are for atoms at rest. Vzz is the tensor's principal value of largest size. A coupling is the size of eQVzz/h, for the isotope's tabulated quadrupole moment Q (Stone, IAEA, INDC(NDS)-0833, 2021).", "Spin–orbit coupling is left out, which can move the gradients at and beside Sn. In our tests it moved some heavy elements' by next to nothing, and Bi's in Bi₂Se₃ by over half."], "caution": "Some of these results are doubtful; see the notes after them.", "values": {"sites": {"Ba": {"Vzz_1e21_V_per_m2": 5.45, "asymmetry": 0.87, "isotope": "137Ba", "quadrupole_coupling_size_MHz": 31.1, "highest_NQR_line_MHz": 17.4}, "Rh": {"Vzz_1e21_V_per_m2": 1.56, "asymmetry": 0.55}, "Sn": {"Vzz_1e21_V_per_m2": 11.0, "asymmetry": 0.93}, "N": {"Vzz_1e21_V_per_m2": -1.03, "asymmetry": 0.84, "Vzz_axis": "at 14° to its shortest bond (to Rh)", "isotope": "14N", "quadrupole_coupling_size_MHz": 0.51, "highest_NQR_line_MHz": 0.49}}}, "structure": {"cell": {"a": 12.393, "b": 4.408, "c": 7.95, "beta": 124.25}, "sites": [["Ba", "4i", 0.4405, 0, 0.1866], ["Rh", "4i", 0.1699, 0, 0.2314], ["Sn", "4i", 0.1954, 0, 0.593], ["N", "2a", 0, 0, 0]], "relaxed_in": "r²SCAN", "starting_structure": "a calculated one from the Alexandria database"}, "ground_state": {"method": "r²SCAN", "program": "dft", "energy_above_hull_meV_per_atom": 27, "magnetic_order": "none"}, "notes_on_the_results": {"notes": ["By Löwdin's projections, N's p orbital along the axis of Vzz holds 1.31 electrons, and the two across it 1.35 each on average. These counts move charge from anions to cations, so they compare only between sites with like neighbours, and to about 0.03 electron. In our tests an imbalance of under 0.2 electron followed the gradient poorly.", "At Ba, Rh and Sn, a coarser mesh of k-points may change the gradient by up to a quarter, or by 0.04 × 10²¹ V/m² where it is small.", "Where the asymmetry is near 1, Vzz's sign and axis say little."]}, "run_times": {"this_property": ["r²SCAN single point with electric field gradients, 2 runs (7 atoms): 15 s (1,080 k-points) and 26 s (2,400 k-points) on 16 vCPUs (AMD EPYC).", "r²SCAN single point (7 atoms, 540 k-points): 15 s on 16 vCPUs (AMD EPYC).", "Together these used 15 vCPU-minutes."]}}